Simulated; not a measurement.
{"formula": "AgCl", "space_group": "Fm-3m", "property": "sound speeds, the Debye temperature, and rough estimates of the thermal conductivity", "method": {"name": "Christoffel's equation for sound, starting from the crystal as relaxed in LDA", "program": "dft", "run_in": "LDA", "by_quantity": ["Debye temperature, longitudinal speed of sound, transverse speed of sound: LDA, from the elastic constants"], "in_general": "The elastic constants, from strained cells in the ground state's own method, give the speeds and the Debye temperature. Cahill's model gives the conductivity of a glass, and Slack's formula a rough one for the crystal, with no scattering calculated and the anharmonicity guessed from Poisson's ratio. In our test on 51 measured crystals, with r²SCAN's elastic constants, Slack's was typically off by a factor of 2.6, either way. The ground state's own program gives the stresses. Our own scripts fit the elastic constants to them, and apply the published formulas."}, "caution": "Some of these results are doubtful; see the notes after them.", "values": {"longitudinal_sound_speed_of_a_polycrystal_in_km/s": 3.62, "shear_sound_speed_of_a_polycrystal_in_km/s": 1.2, "Debye_mean_of_the_sound_speeds_in_km/s": 1.29, "highest_sound_speed_in_any_direction_in_km/s": 3.97, "lowest_sound_speed_in_any_direction_in_km/s": 0.85, "acoustic_impedance_of_a_polycrystal_in_MRayl": 22.5, "Debye_temperature_from_the_elastic_constants_in_K": 143, "least_lattice_thermal_conductivity_at_300_K_by_Cahill's_model_in_W/(m_K)": 0.45, "lattice_thermal_conductivity_at_300_K_by_Slack's_formula_in_W/(m_K)": 0.3}, "structure": {"cell": {"a": 5.354}, "sites": [["Ag", "4a", 0, 0, 0], ["Cl", "4b", 0.5, 0.5, 0.5]], "relaxed_in": "LDA", "starting_structure": "a measured one from the Crystallography Open Database"}, "notes_on_the_results": {"notes": ["Sound, from the elastic constants by the DFT code's LDA: in a polycrystal 3.62 km/s lengthwise and 1.20 in shear, from a bulk modulus of 69.5 GPa, a shear modulus of 8.9 GPa and a density of 6.20 g/cm³. Its acoustic impedance is 22.5 MRayl.", "The three waves' speeds in km/s are 3.97, 0.85 and 0.85 along a. Over all directions they range from 0.85 to 3.97.", "Debye temperature: 143 K, from a mean speed of 1.29 km/s, which is over the single crystal's directions and weights the slowest waves most.", "Cahill's model gives 0.45 W/(m K) at 300 K for the conductivity that its lattice would have as a glass, which is roughly the least that it could have.", "Slack's formula gives 0.34 W/(m K) at 300 K, for 2 atoms in the primitive cell and a Grüneisen parameter of 3.16, which is only guessed from Poisson's ratio, 0.44. No scattering of phonons was calculated. That is under the value for a glass, so one of the two estimates has failed here."]}, "run_times": {"this_calculation": ["LDA relaxation in a fixed cell for the elastic constants, 2 runs (2 atoms, 11×11×11 k-mesh, 1 step): 9 s each on 4 vCPUs (Intel Xeon)."]}}